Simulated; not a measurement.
{"formula": "EuSeO3", "space_group": "Pnma", "property": "refractive index and optical absorption", "method": {"name": "r²SCAN by independent particles, moved to HSE06's gap, without excitons, local fields, phonons or spin–orbit coupling", "program": "dft", "known_error": "We have no test on magnets, and in our tests on 54 other crystals with direct gaps over 1.2 eV, it missed the refractive index measured below the gap by 3% on average."}, "notes": ["The onsets share the error of HSE06's gap. In our tests on three rock-salt chalcogenides of divalent europium, HSE06's gap was 1 to 1.5 eV narrower than the measured one, and we have no test on its other compounds.", "Coordinates of k are in the reciprocal axes of the conventional cell.", "The remaining notes are on the crystal's structure and ground state.", "r²SCAN can make the volume of a compound of divalent Eu 5% too small.", "r²SCAN puts europium's filled 4f states too high, so the real gap may be much wider than r²SCAN's.", "r²SCAN can choose the wrong magnetic order, or give one to a crystal that really has none."], "caution": "Some of these results are doubtful; see the notes after them.", "values": {"refractive_index_at_long_wavelengths": 2.33, "electronic_permittivity": 5.44, "refractive_index_at_589_nm": 2.22, "refractive_index_at_589_nm_by_polarisation": {"along a": 1.96, "along b": 2.63, "along c": 2.32}, "birefringence_at_long_wavelengths": 0.329, "birefringence_at_589_nm": 0.666, "abbe_number": null, "onset_of_direct_absorption_at_1_per_μm_eV": 1.79, "onset_above_band_gap_eV": 0.02, "onset_of_direct_absorption_at_10_per_μm_eV": 1.8, "direct_absorption_at_589_nm_per_μm": 37, "efficiency_of_an_ideal_solar_cell_0.5_μm_thick_by_direct_absorption_percent": 27.0}, "structure": {"cell": {"a": 12.367, "b": 5.418, "c": 4.441}, "sites": [["Eu", "4c", 0.1492, 0.25, 0.0367], ["Se", "4c", 0.4226, 0.25, 0.0035], ["O", "4c", 0.4438, 0.25, 0.624], ["O", "8d", 0.1665, 0.5097, 0.5404]], "relaxed_in": "r²SCAN", "starting_structure": "a calculated one from the Open Quantum Materials Database"}, "ground_state": {"method": "r²SCAN", "program": "dft", "energy_above_hull_meV_per_atom": 39, "magnetic_order": "ferromagnetic"}, "notes_on_the_results": {"notes": ["Every transition is moved up by 1.59 eV, which makes the least direct gap 1.79 eV, as in HSE06. That is also its band gap, to within 0.02 eV.", "The transition across r²SCAN's least direct gap, at a point near k = (0, 0, 0.36), is forbidden or nearly so: its Kane energy 2|p|²/m is under 0.01 eV. No transition at that point up to 3.0 eV higher has a mean Kane energy of 1 eV. But absorption is strong just above that gap, so the transition across the least direct gap doesn't describe the edge.", "Up to 9 eV, the mean ε₂, smoothed by 0.1 eV, has peaks of 9.3 at 1.9 eV, 1.0 at 3.6 eV, 0.93 at 4.5 eV and 3.3 at 7.1 eV.", "Light of 589 nm lies above the direct gap, so the index there is the real part of a complex one, which we haven't tested and which can change fast with the wavelength. The mean index doesn't rise from 656 nm to 486, where it is 2.99 and 1.31, so it has no Abbe number.", "Sunlight (AM1.5G) offers 20.2 mA/cm² above the band gap of 1.78 eV, of which a film 500 nm thick on a mirror, with no reflection at its front, absorbs 19.8. With only the radiative loss of a perfect absorber with that gap, a film's efficiency would be 27.0%. That is as uncertain as the absorption near the edge.", "The shift exceeds the gap that it corrects, so the strength of the absorption near the edge is uncertain. Where that absorption is strong, the index is uncertain too, even at long wavelengths. In a magnet one shift for all transitions is crude, and those within an ion's own shell, which colour many such crystals, are missing. Local fields, which are strong in a molecule or a molecular ion, would lower the index most along its bonds, and can halve the birefringence. r²SCAN misplaces the f levels of Eu, so the transitions from or to them are unreliable."]}, "run_times": {"this_property": ["HSE06 single point with band energies (20 atoms, 30 k-points, bands at 9 k-points, spin-polarised): 86 s on 16 vCPUs (Intel Xeon).", "r²SCAN single point with independent-particle optics (20 atoms, 120 k-points, 227 bands, k·p interpolation between the k-points, spin-polarised): 2.4 min on 16 vCPUs (Intel Xeon).", "r²SCAN single point with independent-particle optics (20 atoms, 120 k-points, 1 k-point for the optics, 72 empty bands, spin-polarised): 59 s on 16 vCPUs (Intel Xeon).", "Together these used 77 vCPU-minutes."]}}